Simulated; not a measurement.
{"property": "XPS core-level shifts at a defect", "host": "silicon", "formula": "Si", "space_group": "Fd-3m", "defect": "Pt on a site of Si next to an interstitial Li", "symbol": "Pt_Si–Li_i(+1)", "charge": 1, "series": ["Core-level shifts of Li in silicon", "Core-level shifts of the host's atoms around a guest on a site of Si next to an interstitial Li in silicon"], "method": "Every value is calculated by DFT, and not measured, in the plane-wave PAW program VASP 6.6.1. The cell has 216 sites, on a lattice from r²SCAN in our DFT code, with one mean-value k-point, a cutoff of 320 eV and the PAW files Li_GW, Pt and Si_GW. The start is the lowest state of this charge in an earlier search of many sites, shapes and spins, in r²SCAN and HSE06. Its relaxation is in the meta-GGA r²SCAN, as a closed shell. That state's bonds, charges and core levels are used to choose at most three atoms, within 5.5 Å of the defect. On that structure, r²SCAN, the screened hybrid HSE06 and the GGA PBEsol give each one's binding energy as the difference of two total energies (ΔSCF), without and with a whole core hole. Its electron leaves the cell, the valence electrons relax, and the atoms and the other core electrons are held. The hole has no spin, and there is no spin–orbit coupling. Such an energy holds a constant of the PAW file, so only its shift is given, from a reference in the same supercell. Our own code aligns each cell with the perfect one by its far atoms' core levels, and takes out the potential of a charged defect's images, as Kumagai and Oba's point charges (Phys. Rev. B 89, 195205) in the crystal's calculated static permittivity. The warm-ups start from neutral atoms' density, which in a charged cell draws a harmless warning from VASP's mixer (BRMIX).", "definitions": "A positive shift is to a higher binding energy. It's that between two peaks of one sample, with one Fermi level, in the limit of few defects. A defect that moves the Fermi level also moves all the peaks together, which isn't counted. A charged defect's own potential is counted, with no screening by free carriers or by a nearby defect of the other sign. The initial-state part is from the Kohn–Sham core level in the ground state, and the screening part is the rest, which is negative where the electrons screen the hole better than at the reference. The final state is the one that an SCF with a closed shell reached, and there are no satellites, widths or intensities. Few atoms lie beside a dilute defect, so a shift doesn't show that its peak could be seen. A small v is a vacancy.", "lab_check": "This method missed its lab check, whose mark was a mean miss of 25%. On 36 shifts of a host's atom with one or two known bonds changed, r²SCAN's mean miss was 0.63 eV, or 56% of the measured shifts' mean size (59% in HSE06 and 52% in PBEsol). Of the 34 that were measured at 0.3 eV or more, it gave 33 the right sign and 1 almost no shift, but it gave the smaller shift of Si–H in silicon the wrong sign. All are lines of O, C, Si, Ge or As, so no metal's line was checked, and none was measured at a lone defect in a bulk crystal. They are of the same bond at a surface, at an interface or in a film, where its strain, screening and charge differ. Our shift was too large in 13 of the 14 where our defect was charged (mostly O–H), and too small in 15 of the 22 where it was neutral. On 6 shifts between two forms of a guest, mostly in heavily doped or implanted samples, r²SCAN's mean miss was 2.55 eV (89%), with every sign right. Most of that miss is from two shifts in SiO₂ between forms of opposite charge, which it made about 2.5 times too large.", "known_error": "In our tests in r²SCAN, a cell about twice as large moved 35 shifts at 16 charged defects by a mean 0.02 eV (1.5% of their mean size) and at most 0.08, and 12 shifts at 6 neutral ones by a mean 0.04 eV (6%) and at most 0.15, at a deep defect in silicon. A cutoff of 600 eV with harder PAW files for the light elements moved 20 shifts by a mean 0.01 eV (0.7%). Like atoms' core levels in the perfect cells differ by up to 0.04 eV, and mostly by under 0.01, so a shift of under 0.1 eV means little. Searching 61 defects again, with three times the random moves, found a lower state at 7 of their 183 stable charges (4%).", "notes": ["In the search for starts, another spin was too close to this closed shell to tell which is lower.", "Of the reference Pt_Si(0): In the search for starts, another spin was too close to this closed shell to tell which is lower.", "With one k-point, atoms that should be alike beside a deep defect in silicon can differ in their places and shifts, and the most shifted of them is the one given. ", "In our tests on a few gas molecules, the frozen core of this PAW file for Si made Si 2p shifts about 10% larger than all-electron ΔSCF's in PySCF with bonds to F or Cl, and about 20% with bonds to O."], "lines": [{"line": "Li 1s", "atom": "Li1", "which": "the defect's own Li", "neighbours_in_r²SCAN": "9 Si at 2.44 to 2.73 Å and 1 Pt at 2.55 Å", "against": "the line of Li_i(+1) in the same crystal", "shift_eV": {"r²SCAN": -0.7, "HSE06": -0.69, "PBEsol": -0.66}, "agreement_between_methods": "The three methods agree on the sign. They span 0.04 eV, or 6% of their mean size.", "parts_in_r²SCAN_eV": {"initial_state": -0.64, "screening": -0.06}, "alignment_and_images_included_in_r²SCAN_eV": -0.02, "reference_sites_in_r²SCAN": [{"neighbours": "10 Si at 2.44 to 2.75 Å"}]}, {"line": "Pt 4f", "atom": "Pt2", "which": "the defect's own Pt", "neighbours_in_r²SCAN": "4 Si at 2.35 to 2.36 Å and 1 Li at 2.55 Å", "against": "the line of Pt_Si(0) in the same crystal", "no_value": {"r²SCAN": "With the core hole, the far atoms feel about half of the usual charge or less, by a rough test of ours. So unless a filled defect level is only polarised, the valence band may have given the defect much of an electron, leaving a hole spread over the cell, whose energy this cell can't give."}}, {"line": "Si 2p", "atom": "Si6", "which": "the Si whose bonds the defect changes most, or one of several such, which is on or near a site of its own, 2.4 Å from the nearest part of the defect", "neighbours_in_r²SCAN": "1 Pt at 2.36 Å, 3 Si at 2.38 Å and 1 Li at 2.68 Å", "against": "the line of Si in the perfect crystal", "note": "With the hole the far atoms feel only part of the charge that they do of a hole in the perfect crystal (62% in r²SCAN and 58% in PBEsol). So some charge may have fallen towards that hole, or another final state may lie close by, and this shift is less sure.", "shift_eV": {"r²SCAN": 0.43, "HSE06": 0.56, "PBEsol": 0.37}, "agreement_between_methods": "The three methods agree on the sign. They span 0.19 eV, or 42% of their mean size.", "parts_in_r²SCAN_eV": {"initial_state": 0.65, "screening": -0.22}, "alignment_and_images_included_in_r²SCAN_eV": 0.2, "reference_sites_in_r²SCAN": [{"neighbours": "4 Si at 2.36 Å"}]}], "structure_in_r²SCAN": {"shape": "One Li lies between the sites, with 9 Si at 2.44 to 2.73 Å and 1 Pt at 2.55 Å. One Pt lies on a 4-fold site of Si, with 4 Si at 2.35 to 2.36 Å and 1 Li at 2.55 Å. Those two atoms are 2.55 Å apart.", "largest_force_eV_per_Å": 0.03, "triplet_above_the_closed_shell_at_this_structure_and_k_point_eV": 0.38, "nearest_and_most_shifted_atoms": {"columns": "atom, x, y and z (Å from the defect's middle), and initial-state shift (eV; Li 1s, Pt 4f and Si 2p) from its own site in the perfect crystal, or for one of the defect's own atoms from its reference", "rows": ["Li1 -0.737 -0.734 0.738 -0.64", "Pt2 0.737 0.734 -0.738 +0.35", "Si3 2.087 2.114 -2.078 -0.38", "Si4 -0.709 -0.707 -1.922 +0.61", "Si5 1.927 -0.702 0.708 +0.63", "Si6 -0.695 1.944 0.698 +0.65", "Si7 -2.129 0.701 2.132 +0.35", "Si8 0.691 -2.131 2.141 +0.33", "Si9 -2.140 -2.134 -0.687 +0.33", "Si10 -0.718 -3.459 0.721 +0.39", "Si11 -3.464 -0.708 0.720 +0.39", "Si12 -0.716 -0.708 3.466 +0.39", "Si13 3.417 0.712 -3.412 +0.08", "Si14 0.678 -2.021 -3.341 +0.32", "Si15 -2.024 0.685 -3.338 +0.32", "Si16 3.346 -2.020 -0.675 +0.32"]}, "references": {"Li_i(+1)": "One Li lies between the sites, with 10 Si at 2.44 to 2.75 Å.", "Pt_Si(0)": "One Pt lies on a 4-fold site of Si, with 4 Si at 2.33 to 2.35 Å."}, "primitive_cell_Å": ["0.0000 2.7221 -2.7221", "-2.7221 -2.7221 0.0000", "0.0000 2.7221 2.7221"], "supercell_matrix": [[-3, -6, -3], [-3, 0, 3], [-3, 0, -3]], "nearest_image_Å": 16.3}, "run_times": ["r²SCAN relaxation in VASP, with core levels and a triplet's single point, 3 runs (216 to 217 atoms): 749 to 850 s each on 16 vCPUs (AMD EPYC, Intel Xeon).", "r²SCAN relaxation of the perfect cell in VASP, with core levels and Bader charges (216 atoms): 466 s on 16 vCPUs (AMD EPYC).", "r²SCAN single point in VASP, and its Bader charges in critic2 (216 atoms): 447 s on 16 vCPUs (Intel Xeon).", "r²SCAN single points without a core hole and with each, in VASP, from a semilocal warm-up, 4 runs (216 to 217 atoms): 386 to 2,319 s each on 16 vCPUs (AMD EPYC, Intel Xeon).", "HSE06 single point without a core hole, in VASP, from a semilocal warm-up, 3 runs (216 to 217 atoms): 1,251 to 1,328 s each on 16 vCPUs (AMD EPYC).", "HSE06 single point with a core hole, in VASP, from a semilocal warm-up, 4 runs (216 to 217 atoms): 870 to 1,973 s each on 16 vCPUs (AMD EPYC, Intel Xeon).", "PBEsol single points without a core hole and with each, in VASP, from a semilocal warm-up, 3 runs (216 to 217 atoms): 297 to 764 s each on 16 vCPUs (AMD EPYC).", "PBEsol single point without a core hole, in VASP, from a semilocal warm-up (216 atoms): 156 s on 16 vCPUs (AMD EPYC)."]}